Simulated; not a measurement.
{"formula": "Sr3ZnCoO6", "space_group": "C2/c", "property": "lattice thermal conductivity", "of": {"temperature_K": 600}, "method": {"name": "the phonons' Boltzmann equation with three-phonon, four-phonon and isotope scattering but none by spins, and wave-like tunnelling between branches, on forces from r²SCAN+U", "program": "The DFT code, phono3py 4.13 and FourPhonon 1.3, with our own scripts for the force constants", "known_error": "In our test of r²SCAN near 300 K on 7 crystals with such strongly damped phonons, it was typically a factor of 1.4 from the measured value, and mostly too low. None of those was a metal or a magnet, or held hydrogen."}, "notes": ["Those differ slightly, which adds to the error of any difference between the runs, and can by itself fail a check.", "The conductivity is a mean over directions, for the perfect lattice as it is at 0 K, whether or not that survives to this temperature.", "The force constants were fitted to the forces in 70 randomly displaced supercells, with Born charges found by perturbation theory with PBEsol+U, on the crystal as relaxed in that, with a U of 3.32 eV on Co.", "The forces are those of the antiferromagnetic state that was calculated, at 0 K. Heat that the spins carry is left out, and so is their scattering of phonons. That scattering would lower the lattice's part, above all where the spins are disordered. In our test at 300 K, MnF₂, MnO and MnTe, and NiO and Fe₂O₃ with a U, came out at 0.7 to 1.4 times their measured conductivities, but Cr₂O₃ at 3.4 times.", "The strongest bonds set the cubic forces' share, which says little of a loosely held atom.", "The carriers' medians are weighted by the heat that each mode carries, and that of the free path needn't be the product of the other two. These medians follow whichever modes still carry the heat, so more scattering can raise them.", "Branches are counted from the lowest at each wavevector.", "The phonons' mesh has 250 wavevectors, and a listed mode's share of the heat is that of all its equivalent wavevectors together. The modes nearest Γ also stand for the longer waves that the mesh misses, so their shares, and those of the lowest frequencies, depend on the mesh.", "Tunnelling between branches is in the conductivity, and is left out of the shares of the heat and of the medians.", "The grains' walls are taken to scatter every phonon. The values by axis within one grain have the bulk crystal's tunnelling.", "An element's sites are numbered in the order in which the structure lists them.", "The heat capacity and the diffusivity too are the vibrations' alone.", "Wavevectors q are in the reciprocal axes of the conventional cell.", "The remaining notes are on the crystal's structure and ground state.", "The crystal's structure is within 0.1 Å of space group R-3c.", "In our tests on oxides, the gap in r²SCAN with a U missed measured ones by 0.5 eV on average, and was about as often too wide as too narrow.", "r²SCAN+U can choose the wrong magnetic order, or give one to a crystal that really has none.", "With a U, an order of the d orbitals can distort a crystal far more than it really does."], "caution": "Some of these results are doubtful; see the notes after them.", "values": {"conductivity_W_per_m_K": 2.1, "conductivity_by_axis_W_per_m_K": {"a": 2.4, "b": 1.9, "c": 2.1}, "principal_conductivities_W_per_m_K": [1.9, 1.9, 2.6], "isotopically_pure_conductivity_W_per_m_K": 2.1, "conductivity_in_100_nm_grains_W_per_m_K": 1.9, "conductivity_by_axis_within_one_100_nm_grain_W_per_m_K": {"a": 2.2, "b": 1.6, "c": 1.9}, "frequency_below_which_heat_is_carried_in_100_nm_grains_cm-1": {"50%": 73, "90%": 245}, "percent_of_heat_by_the_lowest_three_branches_in_100_nm_grains": 72, "lattice_thermal_diffusivity_mm2_per_s": 0.7, "isochoric_heat_capacity_MJ_per_m3_K": 3.05, "heat_carriers": {"median_free_path_nm": 8.8, "median_speed_km_per_s": 3.3, "median_lifetime_ps": 2.5, "percent_of_heat_capacity_that_carries_half_the_heat": 0.64}, "frequency_below_which_heat_is_carried_cm-1": {"50%": 65, "90%": 217}, "percent_of_heat_by_frequency_cm-1": {"0 to 50": 35, "50 to 100": 42, "100 to 150": 7, "150 to 200": 5, "200 to 250": 3, "250 to 300": 1, "300 to 350": 1, "350 to 400": 1, "400 to 450": 1, "over 450": 4}, "percent_of_heat_by_branch": {"1": 18, "2": 34, "3": 25, "4": 2, "5": 1, "6": 1, "7 to 66": 20}, "modes_that_carry_the_most_heat": [{"branch": 3, "at": "q = (0, 1/5, 0)", "equivalent_wavevectors": 2, "frequency_cm-1": 43, "speed_km_per_s": 6.1, "lifetime_ps": 11, "percent_of_heat": 4.7}, {"branch": 2, "at": "q = (1/5, 1/5, 0)", "equivalent_wavevectors": 4, "frequency_cm-1": 40, "speed_km_per_s": 4.0, "lifetime_ps": 9.5, "percent_of_heat": 3.4}, {"branch": 2, "at": "q = (1/5, 0, 0)", "equivalent_wavevectors": 2, "frequency_cm-1": 29, "speed_km_per_s": 4.8, "lifetime_ps": 12, "percent_of_heat": 3.4}, {"branch": 3, "at": "q = (1/5, 0, 0)", "equivalent_wavevectors": 2, "frequency_cm-1": 45, "speed_km_per_s": 6.4, "lifetime_ps": 5.9, "percent_of_heat": 3.0}, {"branch": 2, "at": "q = (0, 0, 1/5)", "equivalent_wavevectors": 2, "frequency_cm-1": 38, "speed_km_per_s": 4.2, "lifetime_ps": 8.4, "percent_of_heat": 2.8}, {"branch": 2, "at": "q = (0, 1/5, 0)", "equivalent_wavevectors": 2, "frequency_cm-1": 25, "speed_km_per_s": 3.5, "lifetime_ps": 16, "percent_of_heat": 2.4}, {"branch": 2, "at": "q = (0, 1/5, 1/5)", "equivalent_wavevectors": 4, "frequency_cm-1": 43, "speed_km_per_s": 4.2, "lifetime_ps": 4.6, "percent_of_heat": 2.3}, {"branch": 3, "at": "q = (0, 1/5, 1/5)", "equivalent_wavevectors": 4, "frequency_cm-1": 69, "speed_km_per_s": 5.4, "lifetime_ps": 2.6, "percent_of_heat": 2.1}], "heat_capacity_weighted_anharmonic_linewidth_percent_of_frequency": 6.9, "cubic_forces_at_classical_thermal_displacements_percent_of_harmonic": 20, "four_phonon_percent_of_heat_carrying_phonons_scattering": 13, "tunnelling_percent_of_conductivity": 31}, "structure": {"cell": {"a": 9.02, "b": 9.495, "c": 6.632, "beta": 93.65}, "sites": [["Sr", "4e", 0, 0.1143, 0.25], ["Sr", "8f", 0.1827, 0.4318, 0.3858], ["Zn", "4e", 0, 0.7476, 0.25], ["Co", "4c", 0.25, 0.25, 0], ["O", "8f", 0.0702, 0.3441, 0.0441], ["O", "8f", 0.1321, 0.0929, 0.9143], ["O", "8f", 0.2231, 0.3151, 0.7237]], "relaxed_in": "r²SCAN+U (U = 2.3 eV on Co)", "starting_structure": "a measured one from the Crystallography Open Database"}, "ground_state": {"method": "r²SCAN+U", "program": "dft", "energy_above_hull_meV_per_atom": 0, "magnetic_order": "antiferromagnetic", "kind_of_order_is_decided_in_this_method": false}, "notes_on_the_results": {"notes": ["The direction of the lowest principal value lies along b.", "The conductivity would be 11% higher without four-phonon scattering, and unchanged in the relaxation-time approximation.", "Our own correction for the longest sound waves, which phono3py's mesh samples poorly, gives 11% of the conductivity.", "Tunnelling isn't calculated again for the mean values without four-phonon scattering, with one isotope of each element and in grains, but is held at 0.67 W/(m K).", "By the fitted force constants, the lowest optical mode at Γ is 109 cm⁻¹, moving the atoms mostly along b, with 72% of its kinetic energy on Zn and 26% on Sr (20% on Sr2); and the lowest mode of the waves that double the cell, at q = (1/2, 1/2, 1/2), is 66 cm⁻¹, with 73% of its kinetic energy on Sr (50% on Sr2 and 23% on Sr1) and 26% on O (11% on O1).", "At 600 K its phonons are strongly damped. Heat then also shifts their frequencies, which is left out, and can change the value by a third or more.", "A separate calculation of its harmonic spectrum, by frozen waves, found no imaginary mode at its own wavevectors.", "The remaining notes are on the crystal's structure and ground state.", "The crystal's relaxation began in space group R-3c with 22 atoms in the primitive cell, and didn't keep that symmetry.", "The magnetic order is undecided, since the lowest states are too close to rank with confidence."]}, "run_times": {"this_property": ["Drawing of randomly displaced supercells: 3 s on 4 vCPUs (AMD EPYC).", "r²SCAN+U single point, 71 runs (spin-polarised): from 56 s (66 atoms, 2×2×2 k-mesh) to 24 min (110 atoms, 9 k-points) on 16 vCPUs, summing to 5.7 h.", "r²SCAN+U single point, with its SCF unconverged, 3 runs (110 atoms, 2×2×2 k-mesh, spin-polarised): 20 to 25 min each on 16 vCPUs (AMD EPYC), summing to 70 min.", "r²SCAN+U single point, 3 runs (110 atoms, 2×2×2 k-mesh, spin-polarised): 63 to 76 min each on 32 vCPUs (Intel Xeon), summing to 3.6 h.", "PBEsol+U single point, 4 runs (22 atoms, spin-polarised): from 10 s (24 k-points, light settings) to 29 s (36 k-points) on 4 vCPUs (AMD EPYC), summing to 82 s.", "PBEsol+U search for the lowest filling of the orbitals, 2 runs (22 atoms, 12 k-points, spin-polarised, light settings): 17 to 95 s each on 4 vCPUs (AMD EPYC).", "PBEsol+U relaxation, 2 runs (22 atoms, spin-polarised): 23 s (36 k-points, 7 steps) and 42 s (144 k-points, 2 steps) on 16 vCPUs (AMD EPYC).", "PBEsol+U single point with band energies, 2 runs (22 atoms, 144 k-points, spin-polarised): 40 s (bands at 81 k-points) and 49 s (bands at 148 k-points) on 16 vCPUs (AMD EPYC).", "PBEsol+U DFPT permittivity and Born charges with their ground state (22 atoms, 96 k-points, 384-point k-mesh for the field's response in a reduced basis, spin-polarised): 8.5 min on 32 vCPUs (AMD EPYC).", "phono3py and FourPhonon, phonon Boltzmann transport with three-phonon scattering and randomly sampled four-phonon processes, after a fit of force constants to given forces (22 atoms, 250 three-phonon q-points): 4.7 min on 16 vCPUs (Intel Xeon).", "Together these used 230 vCPU-hours."]}}